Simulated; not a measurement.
{"formula": "MgAl6O10", "space_group": "Cm", "property": "spin–orbit splittings at the band edges", "method": {"name": "r²SCAN with spin–orbit coupling", "program": "dft", "known_error": "In our tests on 11 semiconductors with no atom heavier than tellurium, r²SCAN's split-off energies were typically 5% under the measured ones (in Carrier and Wei, arXiv:cond-mat/0403409), while its gaps are usually too narrow, and its spin splittings have had only one test against measurement (Sakano et al., arXiv:1205.3005)."}, "notes": ["The bands, and so the gap, were made self-consistent with spin–orbit coupling, with no atom moved.", "The remaining notes are on the crystal's structure and ground state.", "The gap in r²SCAN is typically 20 to 30% too narrow, by our tests."], "caution": "The crystal's structure or ground state is in some doubt; see the notes after the results.", "values": {"r²SCAN_gap_without_the_coupling_eV": 3.76, "r²SCAN_gap_with_the_coupling_eV": 3.76, "valence_top_at": "Γ", "conduction_bottom_at": "Γ", "valence_spin_splitting_meV": 1, "valence_spin_splitting_coefficient_α_eV_Å": "under 0.05", "conduction_spin_splitting_meV": 0, "conduction_spin_splitting_coefficient_α_eV_Å": "under 0.05"}, "structure": {"cell": {"a": 9.746, "b": 5.666, "c": 23.282, "beta": 98.05}, "sites": [["Mg", "2a", 0.0008, 0, -0.0002], ["Mg", "2a", 0.0526, 0, 0.149], ["Mg", "2a", 0.403, 0, 0.2022], ["Mg", "2a", 0.4592, 0, 0.3571], ["Al", "2a", 0.118, 0, 0.8705], ["Al", "2a", 0.1366, 0, 0.3768], ["Al", "2a", 0.1931, 0, 0.5945], ["Al", "2a", 0.2508, 0, 0.7514], ["Al", "2a", 0.326, 0, 0.9743], ["Al", "2a", 0.5124, 0, 0.5693], ["Al", "2a", 0.5252, 0, 0.0736], ["Al", "2a", 0.649, 0, 0.9435], ["Al", "2a", 0.7204, 0, 0.6755], ["Al", "2a", 0.7277, 0, 0.175], ["Al", "2a", 0.7959, 0, 0.4014], ["Al", "2a", 0.8544, 0, 0.5505], ["Al", "2a", 0.9262, 0, 0.7791], ["Al", "2a", 0.9303, 0, 0.276], ["Al", "4b", 0.0758, 0.2499, 0.4746], ["Al", "4b", 0.1779, 0.248, 0.2759], ["Al", "4b", 0.2772, 0.2479, 0.0736], ["Al", "4b", 0.3766, 0.2589, 0.8705], ["Al", "4b", 0.4766, 0.2455, 0.6758], ["O", "2a", 0.0647, 0, 0.7233], ["O", "2a", 0.0818, 0, 0.2314], ["O", "2a", 0.1633, 0, 0.5197], ["O", "2a", 0.1951, 0, 0.0266], ["O", "2a", 0.2634, 0, 0.3213], ["O", "2a", 0.277, 0, 0.8295], ["O", "2a", 0.3741, 0, 0.1169], ["O", "2a", 0.3794, 0, 0.6249], ["O", "2a", 0.4627, 0, 0.9225], ["O", "2a", 0.4906, 0, 0.4386], ["O", "2a", 0.5683, 0, 0.7117], ["O", "2a", 0.5981, 0, 0.2273], ["O", "2a", 0.6708, 0, 0.5286], ["O", "2a", 0.6765, 0, 0.0234], ["O", "2a", 0.7773, 0, 0.3212], ["O", "2a", 0.7923, 0, 0.8276], ["O", "2a", 0.8569, 0, 0.1187], ["O", "2a", 0.8769, 0, 0.6328], ["O", "2a", 0.973, 0, 0.918], ["O", "2a", 0.9826, 0, 0.4255], ["O", "4b", 0.0178, 0.2242, 0.8274], ["O", "4b", 0.0345, 0.2243, 0.3207], ["O", "4b", 0.1226, 0.2607, 0.6272], ["O", "4b", 0.1343, 0.2785, 0.1189], ["O", "4b", 0.2088, 0.2487, 0.4214], ["O", "4b", 0.231, 0.2312, 0.9226], ["O", "4b", 0.3192, 0.28, 0.227], ["O", "4b", 0.3287, 0.2643, 0.7232], ["O", "4b", 0.4182, 0.2219, 0.0264], ["O", "4b", 0.4422, 0.2539, 0.5306]], "relaxed_in": "r²SCAN", "starting_structure": "a calculated one from the Materials Project"}, "ground_state": {"method": "r²SCAN", "program": "dft", "energy_above_hull_meV_per_atom": 65, "magnetic_order": "none"}, "notes_on_the_results": {"notes": ["Without the coupling, neither edge is a threefold level that lies clear of the other bands, so no split-off energy is given.", "Spins at the valence edge: the band's two branches lie within 1 meV of each other. Near Γ they have no splitting that is linear in k, or one with a coefficient under 0.05 eV Å.", "Spins at the conduction edge: the band's two branches lie within 1 meV of each other. Near Γ they have no splitting that is linear in k, or one with a coefficient under 0.05 eV Å.", "The remaining notes are on the crystal's structure and ground state.", "Another structure of this formula, one from the Materials Project in space group Cm too but with its atoms arranged differently, lies 27 meV per atom below the crystal."]}, "run_times": {"this_property": ["r²SCAN+SOC single point with band energies (68 atoms, 16 k-points, with a search for the band edges over many further k-points): 4.0 min on 16 vCPUs (Intel Xeon)."]}}